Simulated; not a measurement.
{"formula": "Na3CeSm2S6", "space_group": "C2/m", "property": "effective masses", "method": {"name": "r²SCAN without spin–orbit coupling or phonons, as the bare bands' conductivity masses, averaged over each edge's carriers at 300 K", "program": "Our DFT code and BoltzTraP2 26.3.1", "known_error": "We have no test on magnets or on bands as narrow as its holes', whose masses depend strongly on the functional, and whose real carriers often hop as small polarons."}, "notes": ["A carrier's mass is the harmonic mean over directions.", "The distance to the next band is the least at one k-point, among the states within 0.1 eV of the edge.", "A density-of-states mass is that of one band with both spins which would hold as many carriers.", "Real 4f levels, which are left out, can lie within the gap, and then take the place of a band edge.", "The moments are held in their order, which a real crystal may have lost at 300 K. Another order, even of nearly the same energy, can halve or double a heavy mass.", "Values are capped at 50 mₑ. A heavier mass is only rough, and the interpolation's noise can make it far too light.", "Coordinates of k are in the reciprocal axes of the conventional cell.", "The remaining notes are on the crystal's structure and ground state.", "Sm is calculated as trivalent, with its 4f electrons held in the core, so their moment and levels are left out. Its PAW file is pslibrary's, regenerated with an added f projector that was set by agreement with VASP.", "r²SCAN leaves the 4f electron of trivalent Ce at the Fermi level, which can make an insulator a metal. A partly filled 4f shell has several states in r²SCAN, and a calculation can end in one that is up to 0.1 eV per atom above the lowest. Sm's empty 4f level may really lie below the conduction band, and narrow the gap.", "Beside the open 4f shell of trivalent Ce, Eu or Yb, the gap in r²SCAN usually opens at the 4f levels, and was 4 to 8 times too narrow in our tests on five oxides.", "r²SCAN can choose the wrong magnetic order, or give one to a crystal that really has none."], "caution": "Some of these results are doubtful; see the notes after them.", "structure": {"cell": {"a": 7.099, "b": 12.296, "c": 7.039, "beta": 109.65}, "sites": [["Na", "2a", 0, 0, 0], ["Na", "4g", 0, 0.3332, 0], ["Ce", "2d", 0, 0.5, 0.5], ["Sm", "4h", 0, 0.1667, 0.5], ["S", "4i", 0.24, 0, 0.7338], ["S", "8j", 0.2467, 0.3311, 0.7332]], "relaxed_in": "r²SCAN", "starting_structure": "a calculated one from the Alexandria database"}, "values": {"electron_mass_mₑ": 0.73, "electron_masses_by_direction_mₑ": {"along b": 0.71, "along a": 0.71, "normal to the ab plane": 0.76}, "electron_density_of_states_mass_mₑ": 1.1, "effective_density_of_conduction_states_at_300_K_per_cm3": 2.7e+19, "conduction_bottom_at": "zone-boundary point k = (0, 1, 0)", "distance_to_the_next_conduction_band_of_its_spin_eV": 0.17, "distance_to_the_conduction_bottom_of_the_other_spin_eV": 0.06, "hole_mass_mₑ": "over 50", "hole_masses_by_direction_mₑ": {"at 7° from [10−1]": "over 50", "along b": "over 50", "at 7° from [101]": "over 50"}, "hole_density_of_states_mass_mₑ": 21, "effective_density_of_valence_states_at_300_K_per_cm3": 2.4e+21, "valence_top_at": "Γ", "distance_to_the_next_valence_band_of_its_spin_eV": 1.97, "distance_to_the_valence_top_of_the_other_spin_eV": 1.96}, "ground_state": {"method": "r²SCAN", "program": "our DFT code", "energy_above_hull_meV_per_atom": 1, "magnetic_order_without_the_4f_moments_of_Sm": "ferromagnetic"}, "notes_on_the_results": {"notes": ["The valence band comes within 0.02 eV of its top at the zone-boundary point k = (0, 1, 0) too.", "Holes, whose edge lies at Γ: 350 mₑ at 7° from [10−1], 510 along b and 680 at 7° from [101], with a harmonic mean of 480. Their band comes within 0.02 eV of that edge at the zone-boundary point k = (0, 1, 0), where the gap counts as direct. Their density-of-states mass, that of one band with both spins which would hold as many carriers as all their valleys do, is 20.8 mₑ. At the edge's own wavevector, the next band of its spin lies 2.00 eV lower. Among the states within 0.1 eV of the edge, that vertical distance falls to about 1.97 eV. The other spin's edge lies about 1.96 eV lower.", "The gap of these bands, 0.74 eV, is well under HSE06's, 2.84, so their edges may be other states than the real ones, or have other shapes.", "The conduction band may be cerium's 4f, which r²SCAN misplaces.", "The remaining notes are on the crystal's structure and ground state.", "The spins lie 7.0 Å or more apart and hardly couple, so they would be paramagnetic at all but the lowest temperatures."]}, "run_times": {"this_property": ["Our DFT code, r²SCAN single point with band energies, 5 runs (12 atoms, 160 k-points, spin-polarised): from 28 s (bands at 320 k-points) to 74 s (bands at 265 k-points) on 16 vCPUs, summing to 4.4 min.", "BoltzTraP2, band interpolation and Boltzmann transport (12 atoms, 8 bands, 560 irreducible k-points): 5 s on 4 vCPUs (AMD EPYC).", "Together these used 70 vCPU-minutes."]}}